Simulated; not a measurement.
{"formula": "CaLa4Si3O13", "space_group": "P6_3", "property": "piezoelectric response", "method": {"name": "r²SCAN, from the Berry phases and stresses of strained cells, the Born charges and the vibrations at Γ, at 0 K", "program": "dft", "known_error": "In our tests of r²SCAN on three crystals like wurtzite, d₃₃ was 2 to 20% from the measured one, and a soft crystal's coefficients, or those whose electrons' and atoms' parts largely cancel, can be much further off."}, "notes": ["The coefficients are the independent ones of one domain, in Voigt's notation, with x along a and y in the plane of a and b. e is for a held strain, and d for a free crystal. Both change sign in the inverted crystal.", "The remaining notes are on the crystal's structure and ground state.", "The gap in r²SCAN is typically 20 to 30% too narrow, by our tests."], "structure": {"cell": {"a": 9.653, "c": 7.143}, "sites": [["Ca", "2b", "1/3", "2/3", 0.0074], ["La", "2b", "1/3", "2/3", 0.5063], ["La", "6c", 0.0141, 0.769, 0.2539], ["Si", "6c", 0.0301, 0.6268, 0.7524], ["O", "2a", 0, 0, 0.212], ["O", "6c", 0.0713, 0.7541, 0.9237], ["O", "6c", 0.1023, 0.7379, 0.5648], ["O", "6c", 0.1285, 0.5314, 0.7724], ["O", "6c", 0.1619, 0.4906, 0.2421]], "relaxed_in": "r²SCAN", "starting_structure": "a calculated one from the Materials Project"}, "values": {"largest_longitudinal_e_C_per_m2": 0.34, "largest_longitudinal_d_pC_per_N": 1.3, "largest_shear_d_pC_per_N": 11.7, "size_of_hydrostatic_d_pC_per_N": 2.5, "largest_longitudinal_g_mV_m_per_N": 8.9, "largest_thickness_coupling_k2_percent": 0.4, "largest_shear_thickness_coupling_k2_percent": null, "largest_clamped_film_e31f_C_per_m2": 0.55, "largest_harvesting_figure_GPa": null, "e_C_per_m2": {"e14": -0.55, "e15": -0.09, "e31": -0.29, "e33": -0.34}, "d_pC_per_N": {"d14": -11.7, "d15": -2.0, "d31": -0.8, "d33": -0.9}, "elastic_constants_GPa": {"C11": 191, "C12": 80.0, "C13": 81.7, "C33": 233, "C44": 47.0}}, "ground_state": {"method": "r²SCAN", "program": "dft", "energy_above_hull_meV_per_atom": 0, "magnetic_order": "none"}, "notes_on_the_results": {"notes": ["The longitudinal e is largest in size along c, at −0.34 C/m². Of that, +0.11 comes from the electrons with the atoms held, and −0.45 from the atoms' shifts, to which the vibration at 112 cm⁻¹ (54% O and 43% La, by kinetic energy) gives −0.28.", "A plate's most nearly longitudinal thickness vibration has a coupling k² of up to 0.4%, with the plate's normal along c. Along it, the static permittivity with the cell held is 13.7, and the stiffness against stretching is 233 GPa. A shear thickness vibration's k² is too unsure to count as a result, since a small error in the forces would change it by more than a quarter.", "In a film that its substrate holds in the plane, the transverse coefficient e₃₁,f, which is the charge on its faces for a stretch in the plane, is up to 0.55 C/m² in size, with the film's normal along any direction 87° from c. With that normal, e₃₁,f is +0.55 C/m² for a stretch along (x, y, z) = (−0.04, −0.70, 0.71) if the normal lies between x and z, against −0.55 for one across that. Of the +0.55, +0.01 comes from the electrons with the atoms held, and +0.54 from the atoms' shifts, to which the vibration at 51 cm⁻¹ (45% O, 33% La and 16% Ca, by kinetic energy) gives +0.51. Its square over the permittivity is too unsure to count as a result, since a small error in the forces would change that by more than a quarter.", "In size, the largest longitudinal d is 1.3 pC/N, along any direction 46° from c. The largest voltage coefficient g of a plate with electrodes on its faces, which is d over the free crystal's permittivity, both along its normal, is 8.9 mV m/N, along any direction 38° from c. The largest shear coefficient of any cut is 11.7 pC/N in size, with the field along any direction normal to c, and the shear in the plane normal to the field. The hydrostatic coefficient, which is the polarisation that an equal pressure on all sides gives, is 2.5 pC/N in size. For a field along the polar axis, in whichever sense gives the larger result, the least of the three principal strain coefficients is 0.8 pC/N. That is no further from zero than its error of 0.8 pC/N, so its sign isn't settled.", "Those oversensitive figures came out as follows: the shear k² 1.0% and e₃₁,f²/ε 1.8 GPa."]}, "run_times": {"this_property": ["r²SCAN DFPT Γ-point phonons, permittivity and Born charges with their ground state (42 atoms, 36 k-points, further k-points of its own for the field's response): 3.3 min on 16 vCPUs (AMD EPYC).", "r²SCAN single point with Berry-phase polarisation, 3 runs (42 atoms, 36 k-points): 44 to 56 s each on 4 vCPUs (Intel Xeon), summing to 2.5 min.", "r²SCAN single point with Berry-phase polarisation, 2 runs (42 atoms, 36 k-points): 30 to 49 s each on 16 vCPUs (Intel Xeon).", "Together these used 85 vCPU-minutes."]}}